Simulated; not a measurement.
{"formula": "Ca3Co4Ga4", "space_group": "I-43m", "property": "magnetocrystalline anisotropy and orbital moments", "method": {"name": "r²SCAN with spin–orbit coupling, in the projected form, by second variation, summed by tetrahedra, without the spins' canting", "program": "dft", "known_error": "On 20 ferromagnetic metals in our tests, given their measured structures and orders, it had the measured easy direction for 16 and the anisotropy constant within a factor of two for 10, but another order can reverse its sign. r²SCAN has no unique form for spins that can tilt. On 60 random magnets with small cells, in the DFT code but with smearing, older PAW data and coarser k-meshes, the spin–orbit part in its multicollinear form, which we trust less, differed from the projected form's by a median of 21%, and had the other sign for 6."}, "notes": ["The anisotropy is for 0 K, and includes the dipolar energy. We haven't tested the orbital moments against measurements.", "The remaining notes are on the crystal's structure and ground state.", "r²SCAN puts the magnetic metals Cr, Fe and Co too low in energy beside many of their compounds, so one that has been made can seem unstable, most of all where that element is among its competing phases.", "r²SCAN can give a metal moments that are too large, or that the real one lacks, and can choose the wrong order."], "caution": "The crystal's structure or ground state is in some doubt; see the notes after the results.", "values": {"anisotropy_constant_MJ_per_m3": -0.55, "anisotropy_energy_meV_per_magnetic_atom": -0.17, "easy_plane_at_right_angles_to": "b", "direction_is_clear_of_the_k_point_error": true, "orbital_moments_μB": {"spins along b": {"Co": 0.067}, "spins along a": {"Co": 0.075}}}, "structure": {"cell": {"a": 7.376}, "sites": [["Ca", "6b", 0, 0.5, 0.5], ["Co", "8c", 0.1168, 0.1168, 0.1168], ["Ga", "8c", 0.301, 0.301, 0.301]], "relaxed_in": "r²SCAN", "starting_structure": "a calculated one, made by putting other elements into a structure from the Materials Project or the Crystallography Open Database and relaxing it with the learned potential PET-OMat"}, "ground_state": {"method": "r²SCAN", "program": "dft", "energy_above_hull_meV_per_atom": 72, "magnetic_order": "antiferromagnetic"}, "notes_on_the_results": {"notes": ["In the calculated order, spins are opposed in 2/3 of the Co–Co pairs at 2.44 Å. The real crystal's pattern can be another.", "Spin–orbit coupling is added to the collinear state by second variation. In r²SCAN the spin moments within atomic spheres are Co ±1.38 μB.", "The spins lie in the plane at right angles to b. Along b they cost 0.172 meV per magnetic atom more, so K = −0.55 MJ/m³, to within about 0.01 from the k-points and how they are summed. The order has less symmetry than the crystal, and these directions are for one of its domains.", "In meV per magnetic atom, the energy along a less that along b is made of −0.168 from spin–orbit coupling in second variation with smearing, +0.005 from removing the smearing and −0.009 from the dipolar fields between the atoms (without a sample's shape). Half the change in each element's spin–orbit energy is Ca +0.000, Co −0.169, Ga +0.002. That splits what two elements cause together equally between them, and would add up to the first part if second order were exact.", "Orbital moments are means over a site's atoms, projected on orthogonalised (Löwdin) atomic orbitals, in second variation, and positive where parallel to the atom's spin.", "The dipolar part is summed over the spin density of the run without spin–orbit coupling. It leaves out each atom's field on itself, taking an atom to be all the points that lie nearest to it. With touching spheres as the atoms, it would be −0.008 meV per magnetic atom, in place of −0.009.", "In its projected form, r²SCAN sees the spin density only along the direction that is being tested, so a tilt of the spins away from that direction has no exchange field. Symmetry lets the spins cant when they lie along some of these directions. The projected form leaves out the energy of that canting, which can exceed the whole anisotropy, and reverse its sign.", "The finest k-mesh has 1,536 points. The directions' energies are summed on it by tetrahedra, which have no smearing but converge more slowly with the k-mesh. The density, the spin and orbital moments and the elements' shares have a Gaussian smearing of 0.1 eV. The PAW data and the cutoff, of 561 eV, are the defaults of the DFT code.", "The remaining notes are on the crystal's structure and ground state.", "In its magnetic order, a distortion strains the crystal by up to 0.9% and shifts atoms by up to 0.07 Å, which is averaged out in the structure that is given."]}, "run_times": {"this_property": ["r²SCAN single point (11 atoms, 192 k-points, spin-polarised): 35 s on 8 vCPUs (Intel Xeon).", "NumPy and SciPy, dipolar sum over the spin density: 5 s on 8 vCPUs (Intel Xeon).", "r²SCAN single point with force-theorem magnetic anisotropy, continued from the converged state, 2 runs (11 atoms, 192 k-points, spin-polarised): 86 s and 4.6 min (1,536-point k-mesh for the non-self-consistent bands) on 8 vCPUs (Intel Xeon).", "Together these used 53 vCPU-minutes."]}}